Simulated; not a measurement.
{"formula": "K2BaPu2O7", "space_group": "I4/mmm", "property": "Bader charges", "method": {"name": "r²SCAN+U (U = 1 eV on Pu), with Bader's analysis of the density", "program": "our DFT code", "known_error": "In our tests on over 100 crystals, our DFT code's and VASP's mean charges of an element differed by 0.01 e in the median, and by about 0.3 e at most, in perchlorates, where our DFT code's match a calculation with all the electrons."}, "notes": ["Sites are numbered by element in the order of the structure's list, and are given only where an element's atoms differ by 0.05 e or more.", "A Bader charge is not an oxidation state: in a salt it's usually smaller, and in an alloy it also counts how the atoms share the space.", "Our own script averages the atoms' charges, and gives any maximum of the density on a bond between two like atoms of a non-metal or metalloid to those atoms.", "The values leave out spin–orbit coupling.", "The remaining notes are on the crystal's structure and ground state.", "r²SCAN+U can choose the wrong magnetic order, or give one to a crystal that really has none."], "caution": "The crystal's structure or ground state is in some doubt; see the notes after the results.", "structure": {"cell": {"a": 4.342, "c": 21.909}, "sites": [["K", "4e", 0, 0, 0.1913], ["Ba", "2a", 0, 0, 0], ["Pu", "4e", 0, 0, 0.4012], ["O", "2b", 0, 0, 0.5], ["O", "4e", 0, 0, 0.3117], ["O", "8g", 0, 0.5, 0.0904]], "relaxed_in": "r²SCAN+U (U = 1 eV on Pu)", "starting_structure": "a calculated one from the Alexandria database"}, "values": {"mean_charges_e": {"K": 0.86, "Ba": 1.59, "Pu": 2.57, "O": -1.21}, "charges_of_unlike_sites_e": {"O1": -1.19, "O2": -1.14, "O3": -1.24}, "mean_basin_volumes_Å3": {"K": 20.8, "Ba": 22.9, "Pu": 14.6, "O": 16.0}}, "ground_state": {"method": "r²SCAN+U", "program": "our DFT code", "energy_above_hull_meV_per_atom": 6, "magnetic_order": "antiferromagnetic"}, "notes_on_the_results": {"notes": ["The remaining notes are on the crystal's structure and ground state.", "The ground state's moments on plutonium are the spins alone, without the orbital moments that spin–orbit coupling brings. The real moments on plutonium, and their order, may be quite different, or they may vanish.", "An order of the f orbitals shifts atoms by up to 0.08 Å, which is averaged out in the structure that is given."]}, "run_times": {"this_property": ["Our DFT code, r²SCAN+U single point with Bader charges (48 atoms, 48 k-points, spin-polarised): 3.3 min on 16 vCPUs (Intel Xeon)."]}}